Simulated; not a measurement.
{"formula": "ThNF", "space_group": "R-3m", "property": "point defect", "of": {"defect": "interstitial Th"}, "method": {"name": "HSE06 supercell at one k-point, with the atoms held where r²SCAN left them after a search in PBEsol, and corrected for its size", "program": "VASP 6.6.1, with our DFT code for the band gap and the permittivities, and pydefect 0.10.1 for the correction"}, "notes": ["Charges from +4 to 0 were calculated, in a supercell of 66 atoms whose images lie 10.6 Å apart. There, at one mean-value k-point, away from Γ, VASP relaxed 13 defect structures with PBEsol, and then, with r²SCAN, the best at each charge that the defect held. A relaxation stops, often at its first step in the second functional, once it is predicted to gain under 4 meV more in the first or 8 meV in the second, and that gain is counted. One that runs out of steps may have up to 50 meV left. The size correction (after Kumagai and Oba) uses a static permittivity of 16 to 20 by axis.", "Each charge's spin was chosen at a k-point that splits degenerate levels, and in PBEsol unless another came close there, so a higher one may be the true one. Only its likeliest places were calculated, so a lower one may have been missed. Only the nearest neighbours are listed, so longer bonds may be left out.", "The remaining notes are on the crystal's structure and ground state.", "The gap in r²SCAN is typically 20 to 30% too narrow, by our tests."], "caution": "Some of these results are doubtful; see the notes after them.", "structure": {"cell": {"a": 4.008, "c": 20.323}, "sites": [["Th", "6c", 0, 0, 0.2387], ["N", "6c", 0, 0, 0.1223], ["F", "6c", 0, 0, 0.3681]], "relaxed_in": "r²SCAN", "starting_structure": "a calculated one from the Materials Project"}, "values": {"host_band_gap_eV": 3.29, "stable_charges": [4, 3, 2, 1, 0], "further_charges_may_be_stable": true, "transition_levels": [{"charges": "+4/+3", "above_valence_band_eV": 1.41, "below_conduction_band_eV": 1.88}, {"charges": "+3/+2", "above_valence_band_eV": 1.46, "below_conduction_band_eV": 1.82}, {"charges": "+2/+1", "above_valence_band_eV": 2.22, "below_conduction_band_eV": 1.07}, {"charges": "+1/0", "above_valence_band_eV": 2.47, "below_conduction_band_eV": 0.81}]}, "ground_state": {"method": "r²SCAN", "program": "our DFT code", "energy_above_hull_meV_per_atom": 0, "magnetic_order": "none"}, "notes_on_the_results": {"notes": ["VASP then ran HSE06 on five of the defect's structures and on the perfect cell, with the atoms held. Those are the states that were stable in r²SCAN or might become so, with any other spin that lay lowest in PBEsol but that neither of the two could hold, and the hybrid hasn't tested any other charge. The valence-band top is the perfect cell's highest level, moved by r²SCAN's step from its k-point to the true top, and the gap of 3.3 eV is HSE06's by our DFT code. These values leave out spin–orbit coupling, which narrows the ground state's gap by 0.02 eV.", "As the Fermi level rises through the gap, the defect's charge goes from +4 to +3, then +2, then +1, then 0. (+4/+3) lies 1.41 eV above the valence-band top and 1.88 eV below the conduction-band bottom. (+3/+2) lies 1.46 eV above the valence-band top and 1.82 eV below the conduction-band bottom. (+2/+1) lies 2.22 eV above the valence-band top and 1.07 eV below the conduction-band bottom. (+1/0) lies 2.47 eV above the valence-band top and 0.81 eV below the conduction-band bottom. No negative state was found to be stable in the gap.", "Counting from the valence-band top, the study from r²SCAN's energies, in the same gap, has (+4/+3) at 1.44 eV; (+3/+2) at 1.47 eV; (+2/+1) at 2.23 eV; (+1/0) at 2.42 eV.", "At a charge of +4, it has 2 N at 2.29 Å and 6 F at 2.41 Å. At a charge of +3, with one unpaired electron and 48% of the atoms' spin on one Th, it has 2 N at 2.37 Å and 6 F at 2.42 Å. At a charge of +2, with two unpaired electrons and 48% of the atoms' spin on one Th, it has 2 N at 2.44 Å and 6 F at 2.44 Å. At a charge of +1, with one unpaired electron and 48% of the atoms' spin on one Th, it has 2 N at 2.45 Å and 6 F at 2.46 Å. At a charge of 0, it has 2 N at 2.47 Å and 6 F at 2.47 Å.", "Where Th has a partly filled d or f shell, its levels are less sure, since its structures and spins come from semilocal functionals, and a hybrid too can misplace such a shell. Much of the conduction-band bottom lies on Th, whose 5f levels r²SCAN misplaces, so the defect's levels are less sure than usual. No run was made at a negative charge, since the search stops where PBEsol shows no level of the defect's own for more electrons, so such a state isn't ruled out.", "The charge +3 is stable by only 0.03 eV, which is within this method's error, so it may not be stable at all. HSE06 often makes so wide a gap too narrow, by a few tenths of an eV or, in the widest, by over 2 eV, so levels may lie further from one edge or both than is given, and one just inside the true gap may be missed."], "on_the_method": {"known_error": "This sort of defect wasn't checked systematically, but donors' levels deeper than 0.1 eV were 0.3 eV from measured ones on average, and anion vacancies' 0.5 eV."}}, "run_times": {"this_property": ["Our DFT code, r²SCAN single point (6 atoms, 108 k-points): 3 s on 4 vCPUs (AMD EPYC).", "Our DFT code, HSE06 single point with band energies (6 atoms, 108 k-points, bands at 1 k-point): 15 s on 16 vCPUs (Intel Xeon).", "Our DFT code, r²SCAN single point with band energies (6 atoms, 196 k-points, bands at 4 k-points): 8 s on 4 vCPUs (Intel Xeon).", "Our DFT code, r²SCAN DFPT Γ-point phonons, permittivity and Born charges with their ground state (6 atoms, 196 k-points, further k-points of its own for the field's response): 20 s on 16 vCPUs (Intel Xeon).", "pydefect, finite-size charge corrections, 19 runs: 2 to 3 s each on 4 vCPUs, summing to 41 s.", "Its runs, timed or not, include those on the perfect crystal, and the semilocal search for the defect's structures."]}}